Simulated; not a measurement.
{"formula": "Sr2Pd6AlP", "space_group": "R-3m", "property": "Bader charges", "method": {"name": "r²SCAN, with Bader's analysis of the density", "program": "our DFT code", "known_error": "In our tests on over 100 crystals, our DFT code's and VASP's mean charges of an element differed by 0.01 e in the median, and by about 0.3 e at most, in perchlorates, where our DFT code's match a calculation with all the electrons."}, "notes": ["A Bader charge is not an oxidation state: in a salt it's usually smaller, and in an alloy it also counts how the atoms share the space.", "Our own script averages the atoms' charges, and gives any maximum of the density on a bond between two like atoms of a non-metal or metalloid to those atoms.", "Electrons between the atoms, as in an electride, count as an atom's unless the density has a maximum there."], "caution": "The crystal's structure or ground state is in some doubt; see the notes after the results.", "structure": {"cell": {"a": 6.411, "c": 17.14}, "sites": [["Sr", "6c", 0, 0, 0.2797], ["Pd", "18h", 0.1419, 0.8581, 0.112], ["Al", "3a", 0, 0, 0], ["P", "3b", 0, 0, 0.5]], "relaxed_in": "r²SCAN", "starting_structure": "a calculated one from the Alexandria database"}, "values": {"mean_charges_e": {"Sr": 1.45, "Pd": -0.75, "Al": 1.81, "P": -0.22}, "mean_basin_volumes_Å3": {"Sr": 19.9, "Pd": 23.5, "Al": 7.6, "P": 15.2}}, "ground_state": {"method": "r²SCAN", "program": "our DFT code", "energy_above_hull_meV_per_atom": 64, "magnetic_order": "none"}, "notes_on_the_results": {"notes": ["The remaining notes are on the crystal's structure and ground state.", "The ground state's bands, in r²SCAN, touch or overlap only slightly, and that functional can close a real gap."]}, "run_times": {"this_property": ["Our DFT code, r²SCAN single point with Bader charges (10 atoms, 448 k-points): 29 s on 4 vCPUs (AMD EPYC)."]}}